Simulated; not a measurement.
{"series": "On surfaces of ZnF₂, a metal atom takes 1 hfac in exchange for the surface's halide", "what_changes": "the face or the site", "about": "These values are gathered from the members' own records, and the series may have further members that aren't given here. A pair of members is compared in the methods that have both. The methods disagree on it if two put it in opposite orders, each by more than any stated margin, and it's otherwise too close to tell if one is within that margin. Signs are counted likewise. A percentage is null where the mean size is within the margin. Agreement between methods doesn't show that they're right.", "quantities": [{"quantity": "the energy to take up the last ligand from its acid, in eV", "methods_and_checks": ["A model of a step in thermal atomic layer etching. Materials and reagents are varied systematically, so this pair needn't be a known or workable etch. Each value is the energy of its equation's right side less the left, so a large positive one is a very unfavourable step. What isn't in square brackets is a gas. Each gas is the one written molecule, though some would condense or form dimers, as those of Al and Ga do strongly. Plane-wave PAW DFT, with no zero-point terms. Learned potentials proposed the structures, r²SCAN+rVV10 converged them, and any other method is a single point on those. RPBE has no dispersion term, so can put a state that dispersion binds, as it does a large adsorbed molecule, far too high. This sort missed our check against the temperatures at which chlorosilanes and TiCl₄ begin to etch fluoride powders, which tests only an order. Over 17 cases, the energy of an atom's whole removal from one flat face in r²SCAN+rVV10 put 28 of 38 like pairs (74%) in the measured order, where the mark was 75% and chance gives 50%. Those cases rest on seven slabs, and no other ligand or sort of surface was tested. With two or more ligands on the atom, one search alone can miss a far lower form. "], "members": [{"member": "ZnF₂(101)", "note": "[surface] + Hhfac → [Zn with 1 hfac] + HF. hfac is hexafluoroacetylacetonate.", "r²SCAN+rVV10": -0.71, "HSE06-D3(BJ)": -0.51, "rev-vdW-DF2": -0.42, "RPBE": 0.48, "ωB97M-V": -0.64}, {"member": "ZnF₂(110)", "note": "[surface] + Hhfac → [Zn with 1 hfac] + HF. hfac is hexafluoroacetylacetonate.", "r²SCAN+rVV10": -0.64, "HSE06-D3(BJ)": -0.39, "rev-vdW-DF2": -0.26, "RPBE": 0.85, "ωB97M-V": -0.58}, {"member": "ZnF₂(110) with one added ZnF₂ unit", "note": "[surface] + Hhfac → [Zn with 1 hfac] + HF. hfac is hexafluoroacetylacetonate.", "r²SCAN+rVV10": -0.97, "HSE06-D3(BJ)": -0.83, "rev-vdW-DF2": -0.73, "RPBE": 0.0, "ωB97M-V": -0.93}], "agreement": {"margin": 0.03, "all methods but RPBE": {"on_each_member's_sign": {"agree": 3, "disagree": 0}, "on_each_pair's_order": {"agree": 3, "disagree": 0}}, "all methods": {"on_each_member's_sign": {"agree": 0, "disagree": 2, "too_close_to_tell": 1}, "on_each_pair's_order": {"agree": 3, "disagree": 0}}, "HSE06-D3(BJ) against r²SCAN+rVV10": {"on_each_member's_sign": {"agree": 3, "disagree": 0}, "on_each_pair's_order": {"agree": 3, "disagree": 0}, "mean_difference": 0.197, "mean_absolute_difference_as_percent_of_the_mean_size": 25.4, "mean_absolute_difference_in_changes_between_members_as_percent_of_their_mean_size": 33.3}, "rev-vdW-DF2 against r²SCAN+rVV10": {"on_each_member's_sign": {"agree": 3, "disagree": 0}, "on_each_pair's_order": {"agree": 3, "disagree": 0}, "mean_difference": 0.303, "mean_absolute_difference_as_percent_of_the_mean_size": 39.2, "mean_absolute_difference_in_changes_between_members_as_percent_of_their_mean_size": 42.4}, "ωB97M-V against r²SCAN+rVV10": {"on_each_member's_sign": {"agree": 3, "disagree": 0}, "on_each_pair's_order": {"agree": 3, "disagree": 0}, "mean_difference": 0.0567, "mean_absolute_difference_as_percent_of_the_mean_size": 7.3, "mean_absolute_difference_in_changes_between_members_as_percent_of_their_mean_size": 9.1}, "RPBE against r²SCAN+rVV10": {"on_each_member's_sign": {"agree": 0, "disagree": 2, "too_close_to_tell": 1}, "on_each_pair's_order": {"agree": 3, "disagree": 0}, "mean_difference": 1.22, "mean_absolute_difference_as_percent_of_the_mean_size": 157.3, "mean_absolute_difference_in_changes_between_members_as_percent_of_their_mean_size": 157.6}}}, {"quantity": "the energy for the atom to leave with its ligands, in eV", "methods_and_checks": ["A model of a step in thermal atomic layer etching. Materials and reagents are varied systematically, so this pair needn't be a known or workable etch. Each value is the energy of its equation's right side less the left, so a large positive one is a very unfavourable step. What isn't in square brackets is a gas. Each gas is the one written molecule, though some would condense or form dimers, as those of Al and Ga do strongly. Plane-wave PAW DFT, with no zero-point terms. Learned potentials proposed the structures, r²SCAN+rVV10 converged them, and any other method is a single point on those. RPBE has no dispersion term, so can put a state that dispersion binds, as it does a large adsorbed molecule, far too high. This sort missed our check against the temperatures at which chlorosilanes and TiCl₄ begin to etch fluoride powders, which tests only an order. Over 17 cases, the energy of an atom's whole removal from one flat face in r²SCAN+rVV10 put 28 of 38 like pairs (74%) in the measured order, where the mark was 75% and chance gives 50%. Those cases rest on seven slabs, and no other ligand or sort of surface was tested. With two or more ligands on the atom, one search alone can miss a far lower form. "], "members": [{"member": "ZnF₂(101)", "note": "[Zn with 1 hfac] → [vacancy] + ZnF(hfac).", "r²SCAN+rVV10": 3.91, "HSE06-D3(BJ)": 3.47, "rev-vdW-DF2": 3.06, "RPBE": 1.34, "ωB97M-V": 3.71}, {"member": "ZnF₂(110)", "note": "[Zn with 1 hfac] → [vacancy] + ZnF(hfac). In r²SCAN+rVV10 the vacancy can heal by 0.7 eV.", "r²SCAN+rVV10": 4.15, "HSE06-D3(BJ)": 3.45, "rev-vdW-DF2": 3.0, "RPBE": 0.73, "ωB97M-V": 3.9}, {"member": "ZnF₂(110) with one added ZnF₂ unit", "note": "[Zn with 1 hfac] → [vacancy] + ZnF(hfac).", "r²SCAN+rVV10": 3.01, "HSE06-D3(BJ)": 2.46, "rev-vdW-DF2": 2.16, "RPBE": 0.48, "ωB97M-V": 2.8}], "agreement": {"margin": 0.03, "all methods but RPBE": {"on_each_member's_sign": {"agree": 3, "disagree": 0}, "on_each_pair's_order": {"agree": 2, "disagree": 1}}, "all methods": {"on_each_member's_sign": {"agree": 3, "disagree": 0}, "on_each_pair's_order": {"agree": 2, "disagree": 1}}, "HSE06-D3(BJ) against r²SCAN+rVV10": {"on_each_member's_sign": {"agree": 3, "disagree": 0}, "on_each_pair's_order": {"agree": 2, "disagree": 0, "too_close_to_tell": 1}, "mean_difference": -0.563, "mean_absolute_difference_as_percent_of_the_mean_size": 15.3, "mean_absolute_difference_in_changes_between_members_as_percent_of_their_mean_size": 22.8}, "rev-vdW-DF2 against r²SCAN+rVV10": {"on_each_member's_sign": {"agree": 3, "disagree": 0}, "on_each_pair's_order": {"agree": 2, "disagree": 1}, "mean_difference": -0.95, "mean_absolute_difference_as_percent_of_the_mean_size": 25.7, "mean_absolute_difference_in_changes_between_members_as_percent_of_their_mean_size": 26.3}, "ωB97M-V against r²SCAN+rVV10": {"on_each_member's_sign": {"agree": 3, "disagree": 0}, "on_each_pair's_order": {"agree": 3, "disagree": 0}, "mean_difference": -0.22, "mean_absolute_difference_as_percent_of_the_mean_size": 6.0, "mean_absolute_difference_in_changes_between_members_as_percent_of_their_mean_size": 4.4}, "RPBE against r²SCAN+rVV10": {"on_each_member's_sign": {"agree": 3, "disagree": 0}, "on_each_pair's_order": {"agree": 2, "disagree": 1}, "mean_difference": -2.84, "mean_absolute_difference_as_percent_of_the_mean_size": 77.0, "mean_absolute_difference_in_changes_between_members_as_percent_of_their_mean_size": 78.1}}}, {"quantity": "the energy of the whole removal from this site, in eV", "methods_and_checks": ["A model of a step in thermal atomic layer etching. Materials and reagents are varied systematically, so this pair needn't be a known or workable etch. Each value is the energy of its equation's right side less the left, so a large positive one is a very unfavourable step. What isn't in square brackets is a gas. Each gas is the one written molecule, though some would condense or form dimers, as those of Al and Ga do strongly. Plane-wave PAW DFT, with no zero-point terms. Learned potentials proposed the structures, r²SCAN+rVV10 converged them, and any other method is a single point on those. RPBE has no dispersion term, so can put a state that dispersion binds, as it does a large adsorbed molecule, far too high. This sort missed our check against the temperatures at which chlorosilanes and TiCl₄ begin to etch fluoride powders, which tests only an order. Over 17 cases, the energy of an atom's whole removal from one flat face in r²SCAN+rVV10 put 28 of 38 like pairs (74%) in the measured order, where the mark was 75% and chance gives 50%. Those cases rest on seven slabs, and no other ligand or sort of surface was tested. With two or more ligands on the atom, one search alone can miss a far lower form. "], "members": [{"member": "ZnF₂(101)", "note": "[surface] + Hhfac → [vacancy] + ZnF(hfac) + HF.", "r²SCAN+rVV10": 3.2, "HSE06-D3(BJ)": 2.96, "rev-vdW-DF2": 2.64, "RPBE": 1.82, "ωB97M-V": 3.07}, {"member": "ZnF₂(110)", "note": "[surface] + Hhfac → [vacancy] + ZnF(hfac) + HF. In r²SCAN+rVV10 the vacancy can heal by 0.7 eV.", "r²SCAN+rVV10": 3.51, "HSE06-D3(BJ)": 3.06, "rev-vdW-DF2": 2.74, "RPBE": 1.59, "ωB97M-V": 3.32}, {"member": "ZnF₂(110) with one added ZnF₂ unit", "note": "[surface] + Hhfac → [vacancy] + ZnF(hfac) + HF.", "r²SCAN+rVV10": 2.04, "HSE06-D3(BJ)": 1.63, "rev-vdW-DF2": 1.43, "RPBE": 0.48, "ωB97M-V": 1.87}], "agreement": {"margin": 0.03, "all methods but RPBE": {"on_each_member's_sign": {"agree": 3, "disagree": 0}, "on_each_pair's_order": {"agree": 3, "disagree": 0}}, "all methods": {"on_each_member's_sign": {"agree": 3, "disagree": 0}, "on_each_pair's_order": {"agree": 2, "disagree": 1}}, "HSE06-D3(BJ) against r²SCAN+rVV10": {"on_each_member's_sign": {"agree": 3, "disagree": 0}, "on_each_pair's_order": {"agree": 3, "disagree": 0}, "mean_difference": -0.367, "mean_absolute_difference_as_percent_of_the_mean_size": 12.6, "mean_absolute_difference_in_changes_between_members_as_percent_of_their_mean_size": 14.3}, "rev-vdW-DF2 against r²SCAN+rVV10": {"on_each_member's_sign": {"agree": 3, "disagree": 0}, "on_each_pair's_order": {"agree": 3, "disagree": 0}, "mean_difference": -0.647, "mean_absolute_difference_as_percent_of_the_mean_size": 22.2, "mean_absolute_difference_in_changes_between_members_as_percent_of_their_mean_size": 14.3}, "ωB97M-V against r²SCAN+rVV10": {"on_each_member's_sign": {"agree": 3, "disagree": 0}, "on_each_pair's_order": {"agree": 3, "disagree": 0}, "mean_difference": -0.163, "mean_absolute_difference_as_percent_of_the_mean_size": 5.6, "mean_absolute_difference_in_changes_between_members_as_percent_of_their_mean_size": 4.1}, "RPBE against r²SCAN+rVV10": {"on_each_member's_sign": {"agree": 3, "disagree": 0}, "on_each_pair's_order": {"agree": 2, "disagree": 1}, "mean_difference": -1.62, "mean_absolute_difference_as_percent_of_the_mean_size": 55.5, "mean_absolute_difference_in_changes_between_members_as_percent_of_their_mean_size": 36.7}}}]}